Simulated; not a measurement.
{"material": "Al on F-terminated diamond(001)", "family": "contacts to diamond", "design": {"semiconductor": "diamond", "face": "(001)", "contact": "Al", "termination": "F"}, "name": "Al on F-terminated diamond(001)", "semiconductor": "diamond", "semiconductor_face": "(001)", "contact": "Al", "contact_structure": "fcc", "contact_space_group": "Fm-3m", "spin": "none, so any magnetic order is left out", "terminating_element": "F", "segregated_element": null, "method": "Periodic cells of alternating semiconductor and contact, each with two interfaces and its own orientation of the contact, which takes the strain. The learned potential PET-MAD chose each cell's endings and arrangement. Our DFT code then relaxed all but the semiconductor's middle in r²SCAN (PAW, 480 eV). The shape in which cell 2 was searched couldn't hold the diamond's dimers in straight rows, so after its relaxation it was doubled, its dimers were aligned, and the potential and then r²SCAN relaxed it again, on the same k-points. A barrier joins r²SCAN's Fermi level to the bulk's HSE06 band edges through the electrostatic potential in that middle, with spin–orbit coupling in the valence edge. It and the interface energy are means of the cell's two interfaces. The interface energy is against the bulk semiconductor and the strained contact, whose strain energy is the learned potential's, at the chemical potentials given, which are in the middle of any range that is left free, and against the pure element for any added atoms. That with no reservoir has each cell at the potentials that favour it least, of those that the two crystals allow. A relaxation has settled once its forces are under 0.12 eV/Å and the next step promises under 0.03 eV, or once they are under 0.35 eV/Å and two steps have gained under 0.03 eV.", "check_against_measurements": {"summary": "This method failed its comparison with measurements on such contacts. Against published hole barriers of 38 contacts on bare or terminated diamond, it was 0.62 eV off (root mean square), and 0.31 eV too high on average. The difference between two contacts or terminations was 0.66 eV off, which ties with the 0.67 eV of predicting none. Compounds and interface energies are unchecked. That comparison came before terminated faces were made to keep their order, and a rerun of most of those cases was no better. The calculated gap is 5.30 eV, against a measured 5.47 (as quoted by Baumann and Nemanich, Journal of Applied Physics 83, 2072, 1998). So these values are this method's, and aren't known to be a real contact's.", "properties": {}}, "notes": ["the interface energy includes the added atoms' binding, against their own gas or crystal, so it can be negative", "every interface is clean and at 0 K; the search lets the outer 3 to 4 Å of each crystal mix, which for a reactive metal can take up most or all of the contact, as that may be only 11 Å thick", "the search is short and can miss the lowest arrangement, and the barriers have no image lowering or band bending", "the k-mesh is shifted to leave out the zone's centre, so states at a band's very edge aren't sampled; a negative barrier means that the Fermi level lies in the band, and its size is rough", "VASP supplied the band edges' small steps from the k-mesh to the true extrema, and the spin–orbit shift", "each face has one terminating atom for each of its outer atoms, and the search favoured arrangements that keep that layer on it under the contact"], "electron_barrier_eV": 1.19, "hole_barrier_eV": 4.11, "hse06_band_gap_eV": 5.3, "interface_energy_J_per_m2": -3.22, "interface_energy_with_no_reservoir_J_per_m2": -3.22, "values_are": "means over the cells", "cells_without_a_result": 0, "barrier_standard_error_eV": 0.16, "barrier_standard_error_is": "from the 0.23 eV by which such a contact's cells usually scatter", "chemical_potentials_against_the_elements_eV": {"C": 0.0, "Al": 0.0}, "cells": [{"contact_face": "(111)", "contact_strains_percent": [3.0, 1.9], "area_angstrom2": 50.7, "formula": "C160Al42F16", "electron_barrier_eV": 1.2, "hole_barrier_eV": 4.1, "interface_energy_J_per_m2": -3.29, "k_mesh": [6, 4, 1], "largest_force_eV_per_angstrom": 0.249, "relaxation_settled": true, "thickest_mixed_layer_angstrom": 0.0, "contact_atoms": 42, "contact_atoms_over_3.6_angstrom_from_the_semiconductors": 42, "structure_from_the_learned_potential": {"lattice_angstrom": [[-5.035, 0.0, 0.0], [-2.518, -10.071, 0.0], [1.125, -2.398, 36.692]], "species": ["Al", "Al", "Al", "Al", "Al", "Al", "Al", "Al", "Al", "Al", "Al", "Al", "Al", "Al", "F", "F", "F", "F", "F", "F", "F", "F", "C", "C", "C", "C", "C", "C", "C", "C", "C", "C", "C", "C", "C", "C", "C", "C", "C", "C", "C", "C", "C", "C", "C", "C", "C", "C", "C", "C", "C", "C", "C", "C", "C", "C", "C", "C", "C", "C", "C", "C", "C", "C", "C", "C", "C", "C", "C", "C", "C", "C", "C", "C", "C", "C", "C", "C", "C", "C", "C", "C", "C", "C", "C", "C", "C", "C", "C", "C", "C", "C", "C", "C", "C", "C", "C", "C", "C", "C", "C", "C", "C", "C", "C", "C", "C", "C", "C", "C", "C", "C", "C", "C", "C", "C", "C", "C", "C", "C", "C", "C", "C", "C", "C", "C", "C", "C", "C", "C", "C", "C", "C", "C", "C", "C", "C", "C", "C", "C", "C", "C", "C", "C", "C", "C", "C", "C", "C", "C", "C", "C", "C", "C", "C", "C", "C", "C", "C", "C", "C", "C", "C", "C", "C", "C", "C", "C", "C", "C", "C", "C", "C", "C", "C", "C", "C", "C", "C", "C", "C", "C", "F", "F", "F", "F", "F", "F", "F", "F", "Al", "Al", "Al", "Al", "Al", "Al", "Al", "Al", "Al", "Al", "Al", "Al", "Al", "Al", "Al", "Al", "Al", "Al", "Al", "Al", "Al", "Al", "Al", "Al", "Al", "Al", "Al", "Al"], "cartesian_positions_angstrom": [[-4.532, -0.547, -14.503], [-2.014, -1.985, -14.503], [-2.016, -7.742, -14.501], [-2.016, -4.861, -14.502], [-4.53, -6.301, -14.502], [-4.532, -9.176, -14.501], [-4.532, -3.426, -14.501], [-6.214, -6.299, -12.235], [-1.179, -0.542, -12.226], [-3.696, -1.985, -12.225], [-6.216, -9.178, -12.219], [-1.181, -3.421, -12.22], [-3.695, -7.737, -12.208], [-3.695, -4.861, -12.208], [-3.774, -7.534, -9.202], [-1.26, -0.016, -9.2], [-3.772, -5.054, -9.21], [-3.767, -0.019, -9.203], [-6.287, -7.541, -9.205], [-1.258, -2.502, -9.209], [-3.787, -2.491, -9.202], [-6.302, -5.04, -9.214], [-3.774, -8.006, -7.92], [-3.776, -9.621, -7.918], [-6.291, -9.619, -7.921], [-1.26, -2.97, -7.926], [-6.289, -8.001, -7.921], [-3.775, -4.587, -7.926], [-1.261, -4.586, -7.928], [-3.776, -2.969, -7.924], [-2.516, -9.987, -7.13], [-2.514, -7.635, -7.132], [-5.03, -7.631, -7.127], [-5.035, -9.991, -7.128], [-5.037, -4.953, -7.135], [-5.037, -2.6, -7.134], [-2.517, -4.956, -7.131], [-2.518, -2.599, -7.131], [-2.518, -1.261, -6.315], [-5.037, -6.29, -6.318], [-5.037, -1.26, -6.319], [-2.516, -6.296, -6.319], [-5.031, -8.81, -6.146], [-5.036, -3.777, -6.147], [-2.512, -8.81, -6.145], [-2.521, -3.778, -6.147], [-3.778, -1.26, -5.389], [-3.776, -6.293, -5.391], [-6.294, -6.295, -5.389], [-1.258, -1.259, -5.386], [-3.772, -8.81, -5.293], [-6.29, -8.814, -5.291], [-1.26, -3.779, -5.295], [-3.779, -3.776, -5.292], [-3.776, -2.508, -4.449], [-3.776, -0.011, -4.449], [-6.294, -5.047, -4.45], [-3.776, -5.045, -4.45], [-1.26, -2.512, -4.45], [-6.294, -7.545, -4.451], [-3.776, -7.541, -4.45], [-1.26, -0.007, -4.449], [-5.036, -10.071, -3.561], [-5.036, -7.553, -3.561], [-5.036, -5.036, -3.561], [-2.518, -10.071, -3.561], [-2.518, -7.553, -3.561], [-2.518, -5.036, -3.561], [-2.518, -2.518, -3.561], [-5.036, -2.518, -3.561], [-5.036, -8.812, -2.67], [-5.036, -6.294, -2.67], [-5.036, -3.777, -2.67], [-2.518, -8.812, -2.67], [-2.518, -6.294, -2.67], [-2.518, -3.777, -2.67], [-2.518, -1.259, -2.67], [-5.036, -1.259, -2.67], [-1.259, -1.259, -1.78], [-3.777, -8.812, -1.78], [-3.777, -6.294, -1.78], [-3.777, -1.259, -1.78], [-6.294, -8.812, -1.78], [-6.294, -6.294, -1.78], [-1.259, -3.777, -1.78], [-3.777, -3.777, -1.78], [-3.777, -10.071, -0.89], [-3.777, -7.553, -0.89], [-3.777, -5.036, -0.89], [-3.777, 0.0, -0.89], [-6.294, -7.553, -0.89], [-6.294, -5.036, -0.89], [-1.259, -2.518, -0.89], [-3.777, -2.518, -0.89], [-5.036, -2.518, 0.0], [-2.518, -10.071, 0.0], [-2.518, -7.553, 0.0], [-2.518, -2.518, 0.0], [-5.036, -10.071, 0.0], [-5.036, -7.553, 0.0], [-5.036, -5.036, 0.0], [-2.518, -5.036, 0.0], [-5.036, -1.259, 0.89], [-2.518, -8.812, 0.89], [-2.518, -6.294, 0.89], [-2.518, -1.259, 0.89], [-5.036, -8.812, 0.89], [-5.036, -6.294, 0.89], [-5.036, -3.777, 0.89], [-2.518, -3.777, 0.89], [-3.777, -3.777, 1.78], [-3.777, -1.259, 1.78], [-6.294, -8.812, 1.78], [-1.259, -3.777, 1.78], [-1.259, -1.259, 1.78], [-3.777, -8.812, 1.78], [-3.777, -6.294, 1.78], [-6.294, -6.294, 1.78], [-3.777, -2.518, 2.67], [-6.294, -10.071, 2.67], [-6.294, -7.553, 2.67], [-1.259, -2.518, 2.67], [-3.777, -10.071, 2.67], [-3.777, -7.553, 2.67], [-3.777, -5.036, 2.67], [-1.259, -5.036, 2.67], [-2.518, -5.036, 3.561], [-2.518, -2.518, 3.561], [-5.036, -10.071, 3.561], [-5.036, -5.036, 3.561], [-5.036, -2.518, 3.561], [-2.518, -10.071, 3.561], [-2.518, -7.553, 3.561], [-5.036, -7.553, 3.561], [-5.035, -8.825, 4.451], [-5.035, -6.281, 4.449], [-2.517, -3.79, 4.448], [-2.52, -1.246, 4.448], [-5.036, -1.246, 4.449], [-5.037, -3.79, 4.449], [-2.517, -6.281, 4.447], [-2.518, -8.825, 4.448], [-1.261, -1.243, 5.336], [-6.296, -6.283, 5.335], [-6.296, -8.824, 5.337], [-1.261, -3.792, 5.339], [-3.775, -6.282, 5.337], [-3.776, -1.246, 5.338], [-3.774, -8.824, 5.338], [-3.777, -3.789, 5.336], [-6.296, -7.552, 6.178], [-3.779, -7.553, 6.179], [-3.778, -2.518, 6.178], [-1.26, -2.517, 6.174], [-1.261, -5.039, 6.277], [-1.262, 0.002, 6.279], [-6.293, -10.071, 6.28], [-3.779, -5.036, 6.276], [-5.037, -7.552, 7.036], [-2.519, -7.554, 7.034], [-5.038, -2.516, 7.031], [-2.518, -2.516, 7.031], [-2.521, -5.036, 7.205], [-2.518, -0.002, 7.209], [-0.001, -0.0, 7.205], [-5.038, -5.033, 7.206], [-2.519, -6.376, 8.02], [-5.031, -8.731, 8.02], [-5.037, -6.373, 8.019], [-2.518, -8.731, 8.021], [-2.52, -3.693, 8.019], [-5.036, -1.34, 8.021], [-5.035, -3.693, 8.019], [-2.518, -1.34, 8.018], [-6.291, -8.36, 8.812], [-6.294, -6.743, 8.816], [-3.779, -6.746, 8.814], [-3.775, -8.36, 8.818], [-3.779, -3.327, 8.818], [-1.259, -1.708, 8.816], [-3.774, -1.711, 8.815], [-1.258, -3.323, 8.811], [-3.784, -6.278, 10.096], [-6.289, -6.278, 10.1], [-6.283, -8.827, 10.095], [-3.768, -8.828, 10.1], [-3.766, -3.789, 10.102], [-1.247, -1.237, 10.095], [-3.784, -1.247, 10.1], [-1.249, -3.789, 10.093], [-4.262, -1.52, 13.13], [-6.78, -8.713, 13.131], [-1.742, -2.96, 13.137], [-4.258, -7.272, 13.138], [-1.745, -5.837, 13.142], [-4.263, -4.394, 13.146], [-1.742, -0.08, 13.153], [-5.938, -7.27, 15.416], [-3.423, -0.075, 15.417], [-3.42, -2.951, 15.417], [-3.42, -8.706, 15.418], [-0.902, -1.515, 15.417], [-0.904, -4.391, 15.419], [-3.421, -5.83, 15.419], [-2.578, -4.388, 17.676], [-5.094, -2.95, 17.676], [-2.577, -1.51, 17.675], [-2.576, -7.266, 17.676], [-5.096, -5.828, 17.675], [-0.06, -0.072, 17.675], [-5.095, -8.705, 17.675], [-1.735, -5.824, 19.93], [-4.252, -4.387, 19.93], [-1.734, -2.947, 19.93], [-6.769, -8.703, 19.93], [-4.252, -7.264, 19.93], [-4.253, -1.509, 19.929], [-1.735, -0.07, 19.93]]}, "structure_relaxed_in_r2scan": {"lattice_angstrom": [[-5.035, 0.0, 0.0], [-2.518, -10.071, 0.0], [1.095, -2.404, 37.851]], "species": ["Al", "Al", "Al", "Al", "Al", "Al", "Al", "Al", "Al", "Al", "Al", "Al", "Al", "Al", "F", "F", "F", "F", "F", "F", "F", "F", "C", "C", "C", "C", "C", "C", "C", "C", "C", "C", "C", "C", "C", "C", "C", "C", "C", "C", "C", "C", "C", "C", "C", "C", "C", "C", "C", "C", "C", "C", "C", "C", "C", "C", "C", "C", "C", "C", "C", "C", "C", "C", "C", "C", "C", "C", "C", "C", "C", "C", "C", "C", "C", "C", "C", "C", "C", "C", "C", "C", "C", "C", "C", "C", "C", "C", "C", "C", "C", "C", "C", "C", "C", "C", "C", "C", "C", "C", "C", "C", "C", "C", "C", "C", "C", "C", "C", "C", "C", "C", "C", "C", "C", "C", "C", "C", "C", "C", "C", "C", "C", "C", "C", "C", "C", "C", "C", "C", "C", "C", "C", "C", "C", "C", "C", "C", "C", "C", "C", "C", "C", "C", "C", "C", "C", "C", "C", "C", "C", "C", "C", "C", "C", "C", "C", "C", "C", "C", "C", "C", "C", "C", "C", "C", "C", "C", "C", "C", "C", "C", "C", "C", "C", "C", "C", "C", "C", "C", "C", "C", "F", "F", "F", "F", "F", "F", "F", "F", "Al", "Al", "Al", "Al", "Al", "Al", "Al", "Al", "Al", "Al", "Al", "Al", "Al", "Al", "Al", "Al", "Al", "Al", "Al", "Al", "Al", "Al", "Al", "Al", "Al", "Al", "Al", "Al"], "cartesian_positions_angstrom": [[-4.527, -0.547, -15.091], [-2.01, -1.986, -15.091], [-2.01, -7.74, -15.091], [-2.01, -4.863, -15.091], [-4.528, -6.302, -15.091], [-4.528, -9.179, -15.091], [-4.528, -3.424, -15.091], [-6.203, -6.3, -12.768], [-1.168, -0.546, -12.77], [-3.685, -1.984, -12.77], [-6.203, -9.177, -12.77], [-1.168, -3.423, -12.769], [-3.686, -7.739, -12.77], [-3.686, -4.861, -12.771], [-3.778, -7.541, -9.209], [-1.254, 0.0, -9.197], [-3.779, -5.035, -9.2], [-3.779, -0.01, -9.209], [-6.294, -7.554, -9.193], [-1.261, -2.518, -9.205], [-3.772, -2.502, -9.203], [-6.292, -5.038, -9.206], [-3.778, -7.995, -7.939], [-3.774, -9.619, -7.93], [-6.294, -9.628, -7.939], [-1.259, -2.964, -7.934], [-6.295, -8.004, -7.927], [-3.778, -4.584, -7.93], [-1.259, -4.589, -7.938], [-3.774, -2.958, -7.937], [-2.514, -9.996, -7.13], [-2.521, -7.629, -7.129], [-5.034, -7.629, -7.128], [-5.036, -9.992, -7.131], [-5.038, -4.958, -7.128], [-5.034, -2.595, -7.129], [-2.516, -4.955, -7.129], [-2.516, -2.592, -7.129], [-2.516, -1.255, -6.316], [-5.037, -6.293, -6.314], [-5.035, -1.259, -6.317], [-2.518, -6.293, -6.318], [-5.035, -8.812, -6.147], [-5.036, -3.776, -6.146], [-2.516, -8.813, -6.149], [-2.518, -3.774, -6.147], [-3.776, -1.258, -5.389], [-3.776, -6.293, -5.388], [-6.297, -6.292, -5.388], [-1.258, -1.26, -5.389], [-3.775, -8.809, -5.294], [-6.294, -8.813, -5.293], [-1.259, -3.775, -5.293], [-3.776, -3.776, -5.292], [-3.777, -2.508, -4.449], [-3.776, -0.008, -4.449], [-6.295, -5.042, -4.449], [-3.777, -5.043, -4.449], [-1.259, -2.508, -4.449], [-6.294, -7.544, -4.45], [-3.777, -7.542, -4.449], [-1.259, -0.008, -4.452], [-5.036, -10.071, -3.561], [-5.036, -7.553, -3.561], [-5.036, -5.036, -3.561], [-2.518, -10.071, -3.561], [-2.518, -7.553, -3.561], [-2.518, -5.036, -3.561], [-2.518, -2.518, -3.561], [-5.036, -2.518, -3.561], [-5.036, -8.812, -2.67], [-5.036, -6.294, -2.67], [-5.036, -3.777, -2.67], [-2.518, -8.812, -2.67], [-2.518, -6.294, -2.67], [-2.518, -3.777, -2.67], [-2.518, -1.259, -2.67], [-5.036, -1.259, -2.67], [-1.259, -1.259, -1.78], [-3.777, -8.812, -1.78], [-3.777, -6.294, -1.78], [-3.777, -1.259, -1.78], [-6.294, -8.812, -1.78], [-6.294, -6.294, -1.78], [-1.259, -3.777, -1.78], [-3.777, -3.777, -1.78], [-3.777, -10.071, -0.89], [-3.777, -7.553, -0.89], [-3.777, -5.036, -0.89], [-3.777, 0.0, -0.89], [-6.294, -7.553, -0.89], [-6.294, -5.036, -0.89], [-1.259, -2.518, -0.89], [-3.777, -2.518, -0.89], [-5.036, -2.518, 0.0], [-2.518, -10.071, 0.0], [-2.518, -7.553, 0.0], [-2.518, -2.518, 0.0], [-5.036, -10.071, 0.0], [-5.036, -7.553, 0.0], [-5.036, -5.036, 0.0], [-2.518, -5.036, 0.0], [-5.036, -1.259, 0.89], [-2.518, -8.812, 0.89], [-2.518, -6.294, 0.89], [-2.518, -1.259, 0.89], [-5.036, -8.812, 0.89], [-5.036, -6.294, 0.89], [-5.036, -3.777, 0.89], [-2.518, -3.777, 0.89], [-3.777, -3.777, 1.78], [-3.777, -1.259, 1.78], [-6.294, -8.812, 1.78], [-1.259, -3.777, 1.78], [-1.259, -1.259, 1.78], [-3.777, -8.812, 1.78], [-3.777, -6.294, 1.78], [-6.294, -6.294, 1.78], [-3.777, -2.518, 2.67], [-6.294, -10.071, 2.67], [-6.294, -7.553, 2.67], [-1.259, -2.518, 2.67], [-3.777, -10.071, 2.67], [-3.777, -7.553, 2.67], [-3.777, -5.036, 2.67], [-1.259, -5.036, 2.67], [-2.518, -5.036, 3.561], [-2.518, -2.518, 3.561], [-5.036, -10.071, 3.561], [-5.036, -5.036, 3.561], [-5.036, -2.518, 3.561], [-2.518, -10.071, 3.561], [-2.518, -7.553, 3.561], [-5.036, -7.553, 3.561], [-5.034, -8.825, 4.453], [-5.036, -6.281, 4.45], [-2.518, -3.789, 4.452], [-2.519, -1.246, 4.451], [-5.035, -1.246, 4.45], [-5.037, -3.789, 4.451], [-2.517, -6.281, 4.45], [-2.518, -8.825, 4.452], [-1.259, -1.246, 5.338], [-6.294, -6.28, 5.337], [-6.294, -8.824, 5.341], [-1.26, -3.789, 5.342], [-3.776, -6.282, 5.337], [-3.777, -1.246, 5.341], [-3.775, -8.827, 5.344], [-3.778, -3.789, 5.34], [-6.294, -7.55, 6.179], [-3.776, -7.552, 6.181], [-3.776, -2.517, 6.181], [-1.259, -2.516, 6.182], [-1.259, -5.037, 6.282], [-1.258, -0.004, 6.284], [-6.294, -10.07, 6.284], [-3.778, -5.038, 6.28], [-5.036, -7.553, 7.035], [-2.516, -7.552, 7.035], [-5.035, -2.518, 7.035], [-2.518, -2.517, 7.037], [-2.519, -5.038, 7.206], [-2.517, 0.002, 7.21], [0.001, 0.001, 7.211], [-5.036, -5.037, 7.208], [-2.516, -6.372, 8.023], [-5.035, -8.733, 8.022], [-5.036, -6.373, 8.022], [-2.518, -8.732, 8.021], [-2.515, -3.701, 8.02], [-5.031, -1.336, 8.022], [-5.035, -3.7, 8.02], [-2.518, -1.334, 8.023], [-6.294, -8.362, 8.823], [-6.294, -6.742, 8.83], [-3.776, -6.746, 8.824], [-3.777, -8.367, 8.83], [-3.775, -3.325, 8.819], [-1.257, -1.712, 8.82], [-3.774, -1.704, 8.832], [-1.258, -3.335, 8.828], [-3.775, -6.292, 10.089], [-6.293, -6.287, 10.098], [-6.292, -8.819, 10.088], [-3.78, -8.818, 10.101], [-3.772, -3.77, 10.088], [-1.261, -1.255, 10.084], [-3.77, -1.244, 10.097], [-1.259, -3.788, 10.095], [-4.274, -1.519, 13.557], [-6.792, -8.711, 13.557], [-1.756, -2.957, 13.556], [-4.274, -7.274, 13.556], [-1.756, -5.833, 13.557], [-4.274, -4.397, 13.557], [-1.757, -0.079, 13.555], [-5.949, -7.27, 15.872], [-3.431, -0.077, 15.871], [-3.431, -2.955, 15.872], [-3.432, -8.709, 15.871], [-0.914, -1.515, 15.871], [-0.914, -4.393, 15.872], [-3.431, -5.832, 15.872], [-2.602, -4.391, 18.158], [-5.12, -2.953, 18.158], [-2.602, -1.514, 18.158], [-2.602, -7.269, 18.158], [-5.12, -5.83, 18.158], [-0.084, -0.075, 18.158], [-5.12, -8.708, 18.158], [-1.743, -5.829, 20.465], [-4.26, -4.39, 20.465], [-1.743, -2.952, 20.465], [-6.778, -8.707, 20.465], [-4.26, -7.268, 20.465], [-4.26, -1.513, 20.465], [-1.743, -0.074, 20.465]]}}, {"contact_face": "(311)", "contact_strains_percent": [3.0, -6.9], "area_angstrom2": 76.1, "formula": "C240Al60F24", "electron_barrier_eV": 1.19, "hole_barrier_eV": 4.11, "interface_energy_J_per_m2": -3.16, "k_mesh": [6, 2, 1], "largest_force_eV_per_angstrom": 0.204, "relaxation_settled": true, "thickest_mixed_layer_angstrom": 0.0, "contact_atoms": 60, "contact_atoms_over_3.6_angstrom_from_the_semiconductors": 60, "structure_from_the_learned_potential": {"lattice_angstrom": [[-5.035, 0.0, 0.0], [-5.035, -15.106, 0.0], [2.272, -1.634, 35.933]], "species": ["Al", "Al", "Al", "Al", "Al", "Al", "Al", "Al", "Al", "F", "F", "F", "F", "F", "F", "C", "C", "C", "C", "C", "C", "C", "C", "C", "C", "C", "C", "C", "C", "C", "C", "C", "C", "C", "C", "C", "C", "C", "C", "C", "C", "C", "C", "C", "C", "C", "C", "C", "C", "C", "C", "C", "C", "C", "C", "C", "C", "C", "C", "C", "C", "C", "C", "C", "C", "C", "C", "C", "C", "C", "C", "C", "C", "C", "C", "C", "C", "C", "C", "C", "C", "C", "C", "C", "C", "C", "C", "C", "C", "C", "C", "C", "C", "C", "C", "C", "C", "C", "C", "C", "C", "C", "C", "C", "C", "C", "C", "C", "C", "C", "C", "C", "C", "C", "C", "C", "C", "C", "C", "C", "C", "C", "C", "C", "C", "C", "C", "C", "C", "C", "C", "C", "C", "C", "C", "F", "F", "F", "F", "F", "F", "Al", "Al", "Al", "Al", "Al", "Al", "Al", "Al", "Al", "Al", "Al", "Al", "Al", "Al", "Al", "Al", "Al", "Al", "Al", "Al", "Al", "Al", "Al", "Al", "Al", "Al", "Al", "Al", "Al", "Al", "F", "F", "F", "F", "F", "F", "C", "C", "C", "C", "C", "C", "C", "C", "C", "C", "C", "C", "C", "C", "C", "C", "C", "C", "C", "C", "C", "C", "C", "C", "C", "C", "C", "C", "C", "C", "C", "C", "C", "C", "C", "C", "C", "C", "C", "C", "C", "C", "C", "C", "C", "C", "C", "C", "C", "C", "C", "C", "C", "C", "C", "C", "C", "C", "C", "C", "C", "C", "C", "C", "C", "C", "C", "C", "C", "C", "C", "C", "C", "C", "C", "C", "C", "C", "C", "C", "C", "C", "C", "C", "C", "C", "C", "C", "C", "C", "C", "C", "C", "C", "C", "C", "C", "C", "C", "C", "C", "C", "C", "C", "C", "C", "C", "C", "C", "C", "C", "C", "C", "C", "C", "C", "C", "C", "C", "C", "F", "F", "F", "F", "F", "F", "Al", "Al", "Al", "Al", "Al", "Al", "Al", "Al", "Al", "Al", "Al", "Al", "Al", "Al", "Al", "Al", "Al", "Al", "Al", "Al", "Al"], "cartesian_positions_angstrom": [[-4.111, -2.546, -15.383], [-4.952, -0.028, -15.389], [-3.273, -5.064, -15.378], [-5.021, -6.828, -13.984], [-5.858, -4.31, -13.982], [-1.656, -1.791, -13.983], [-4.212, -1.198, -12.92], [-3.389, -3.722, -12.91], [-2.548, -6.239, -12.907], [-1.25, -1.245, -10.102], [-3.803, -3.774, -10.098], [-1.246, -3.778, -10.1], [-6.28, -6.304, -10.101], [-3.794, -6.302, -10.103], [-3.806, -1.252, -10.093], [-1.708, -1.259, -8.819], [-3.325, -3.778, -8.816], [-1.707, -3.779, -8.817], [-6.744, -6.295, -8.817], [-3.326, -6.295, -8.82], [-3.325, -1.261, -8.812], [-3.694, -7.552, -8.023], [-1.338, -2.518, -8.021], [-6.372, -5.038, -8.019], [-3.695, -5.037, -8.02], [-6.376, -7.55, -8.017], [-3.698, -2.52, -8.018], [-5.035, -2.518, -7.204], [-5.033, -5.038, -7.204], [-5.033, -7.556, -7.204], [-5.035, 0.002, -7.203], [-2.516, -5.033, -7.036], [-2.517, -2.52, -7.036], [-5.035, -3.778, -6.277], [-5.035, -1.258, -6.277], [-5.035, -6.296, -6.277], [-2.516, -6.292, -6.177], [-2.517, -1.261, -6.177], [-2.516, -3.777, -6.179], [-6.281, -3.776, -5.338], [-3.788, -3.777, -5.339], [-3.787, -1.261, -5.336], [-3.786, -6.293, -5.337], [-6.282, -6.293, -5.336], [-1.247, -1.259, -5.337], [-3.787, -2.52, -4.449], [-3.787, -5.034, -4.449], [-6.283, -7.552, -4.45], [-1.248, -2.518, -4.449], [-6.284, -5.034, -4.449], [-3.788, -7.551, -4.45], [-5.036, -5.036, -3.561], [-5.036, -2.518, -3.561], [-2.518, -5.036, -3.561], [-2.518, -2.518, -3.561], [-2.518, 0.0, -3.561], [0.0, 0.0, -3.561], [-5.036, -3.777, -2.67], [-5.036, -1.259, -2.67], [-2.518, -3.777, -2.67], [-2.518, -1.259, -2.67], [-5.036, -6.294, -2.67], [-2.518, -6.294, -2.67], [-3.777, -6.294, -1.78], [-3.777, -3.777, -1.78], [-6.294, -6.294, -1.78], [-6.294, -3.777, -1.78], [-1.259, -1.259, -1.78], [-3.777, -1.259, -1.78], [-3.777, -5.036, -0.89], [-3.777, -2.518, -0.89], [-6.294, -5.036, -0.89], [-1.259, -2.518, -0.89], [-1.259, 0.0, -0.89], [-3.777, 0.0, -0.89], [-2.518, -7.553, 0.0], [-2.518, -5.036, 0.0], [-5.036, -7.553, 0.0], [-5.036, -5.036, 0.0], [-5.036, -2.518, 0.0], [-2.518, -2.518, 0.0], [-2.518, -6.294, 0.89], [-2.518, -3.777, 0.89], [-5.036, -6.294, 0.89], [-5.036, -3.777, 0.89], [-5.036, -1.259, 0.89], [-2.518, -1.259, 0.89], [-3.777, -1.259, 1.78], [-6.294, -6.294, 1.78], [-1.259, -1.259, 1.78], [-3.777, -6.294, 1.78], [-3.777, -3.777, 1.78], [-1.259, -3.777, 1.78], [-6.294, -7.553, 2.67], [-6.294, -5.036, 2.67], [-3.777, -7.553, 2.67], [-3.777, -5.036, 2.67], [-3.777, -2.518, 2.67], [-1.259, -2.518, 2.67], [-2.518, -2.518, 3.561], [-5.036, -7.553, 3.561], [-5.036, -2.518, 3.561], [-2.518, -7.553, 3.561], [-2.518, -5.036, 3.561], [-5.036, -5.036, 3.561], [-5.043, -3.777, 4.446], [-5.044, -6.295, 4.45], [-2.512, -6.295, 4.451], [-5.045, -1.259, 4.449], [-2.51, -3.778, 4.446], [-2.511, -1.259, 4.448], [-1.26, -1.259, 5.389], [-6.295, -3.776, 5.388], [-3.778, -6.296, 5.292], [-3.776, -3.774, 5.29], [-6.296, -6.294, 5.39], [-3.778, -1.26, 5.294], [-1.261, -2.516, 6.316], [-3.775, -7.555, 6.148], [-3.775, -5.036, 6.147], [-6.299, -5.031, 6.314], [-3.778, -2.517, 6.148], [-3.781, 0.0, 6.146], [-4.955, -5.031, 7.124], [-4.957, -2.51, 7.131], [-2.604, -5.032, 7.136], [-2.602, -0.005, 7.127], [-2.601, -2.515, 7.13], [-2.602, -7.549, 7.138], [-2.976, -1.26, 7.92], [-4.583, -3.772, 7.916], [-4.58, -6.291, 7.913], [0.44, -1.258, 7.939], [-2.965, -6.29, 7.943], [-2.97, -3.771, 7.934], [-5.053, -3.766, 9.2], [-2.508, -1.257, 9.201], [-5.054, -1.259, 9.221], [-5.054, -6.286, 9.199], [-2.506, -6.286, 9.226], [-2.505, -3.764, 9.214], [-1.589, -1.309, 12.032], [-5.768, -3.818, 12.036], [-4.933, -6.34, 12.022], [-4.152, -0.72, 13.098], [-2.466, -5.753, 13.095], [-3.305, -3.236, 13.107], [-0.856, -2.488, 14.493], [-4.212, -7.525, 14.485], [-5.051, -5.007, 14.493], [-2.57, -4.378, 15.612], [-3.412, -1.859, 15.61], [-6.767, -6.895, 15.608], [-4.275, -6.167, 16.941], [-5.114, -3.648, 16.943], [-0.918, -1.129, 16.938], [-3.464, -0.503, 18.093], [-1.785, -5.54, 18.1], [-2.623, -3.022, 18.098], [-5.162, -2.292, 19.43], [-3.485, -7.328, 19.432], [-4.323, -4.81, 19.433], [-6.634, -10.098, -15.387], [-7.471, -7.581, -15.379], [-5.793, -12.616, -15.392], [-7.534, -14.378, -13.997], [-8.382, -11.862, -13.994], [-4.185, -9.347, -13.984], [-6.747, -8.756, -12.91], [-5.921, -11.282, -12.921], [-5.063, -13.793, -12.933], [-3.782, -8.811, -10.102], [-6.267, -11.326, -10.078], [-3.78, -11.327, -10.098], [-8.816, -13.844, -10.087], [-6.284, -13.839, -10.091], [-6.278, -8.812, -10.089], [-3.325, -8.813, -8.819], [-6.744, -11.328, -8.798], [-3.328, -11.327, -8.814], [-8.357, -13.846, -8.804], [-6.744, -13.844, -8.808], [-6.748, -8.813, -8.806], [-6.377, -15.107, -8.019], [-3.693, -10.068, -8.02], [-8.73, -12.584, -8.019], [-6.376, -12.587, -8.013], [-8.729, -15.11, -8.017], [-6.375, -10.069, -8.013], [-7.554, -10.071, -7.03], [-7.554, -12.585, -7.029], [-7.553, -15.107, -7.035], [-7.555, -7.551, -7.037], [-5.034, -12.585, -7.205], [-5.033, -10.073, -7.206], [-7.553, -11.328, -6.174], [-7.553, -8.81, -6.176], [-7.552, -13.847, -6.176], [-5.034, -13.846, -6.282], [-5.034, -8.812, -6.281], [-5.035, -11.329, -6.276], [-8.824, -11.329, -5.335], [-6.281, -11.33, -5.334], [-6.281, -8.81, -5.339], [-6.28, -13.85, -5.34], [-8.824, -13.85, -5.339], [-3.789, -8.809, -5.339], [-6.281, -10.067, -4.449], [-6.281, -12.592, -4.448], [-8.823, -15.108, -4.45], [-3.79, -10.067, -4.449], [-8.825, -12.592, -4.449], [-6.283, -15.107, -4.45], [-7.553, -12.589, -3.561], [-7.553, -10.071, -3.561], [-5.035, -12.589, -3.561], [-5.035, -10.071, -3.561], [-5.035, -7.553, -3.561], [-2.518, -7.553, -3.561], [-7.553, -11.33, -2.67], [-7.553, -8.812, -2.67], [-5.035, -11.33, -2.67], [-5.035, -8.812, -2.67], [-7.553, -13.848, -2.67], [-5.035, -13.848, -2.67], [-6.294, -13.848, -1.78], [-6.294, -11.33, -1.78], [-8.812, -13.848, -1.78], [-8.812, -11.33, -1.78], [-3.777, -8.812, -1.78], [-6.294, -8.812, -1.78], [-6.294, -12.589, -0.89], [-6.294, -10.071, -0.89], [-8.812, -12.589, -0.89], [-3.777, -10.071, -0.89], [-3.777, -7.553, -0.89], [-6.294, -7.553, -0.89], [-5.035, -15.106, 0.0], [-5.035, -12.589, 0.0], [-7.553, -15.106, 0.0], [-7.553, -12.589, 0.0], [-7.553, -10.071, 0.0], [-5.035, -10.071, 0.0], [-5.035, -13.848, 0.89], [-5.035, -11.33, 0.89], [-7.553, -13.848, 0.89], [-7.553, -11.33, 0.89], [-7.553, -8.812, 0.89], [-5.035, -8.812, 0.89], [-6.294, -8.812, 1.78], [-8.812, -13.848, 1.78], [-3.777, -8.812, 1.78], [-6.294, -13.848, 1.78], [-6.294, -11.33, 1.78], [-3.777, -11.33, 1.78], [-8.812, -15.106, 2.67], [-8.812, -12.589, 2.67], [-6.294, -15.106, 2.67], [-6.294, -12.589, 2.67], [-6.294, -10.071, 2.67], [-3.777, -10.071, 2.67], [-5.035, -10.071, 3.561], [-7.553, -15.106, 3.561], [-7.553, -10.071, 3.561], [-5.035, -15.106, 3.561], [-5.035, -12.589, 3.561], [-7.553, -12.589, 3.561], [-7.547, -11.33, 4.45], [-7.547, -13.847, 4.446], [-5.044, -13.847, 4.446], [-7.544, -8.812, 4.449], [-5.043, -11.33, 4.45], [-5.046, -8.812, 4.449], [-3.778, -8.812, 5.29], [-8.813, -11.329, 5.292], [-6.295, -13.849, 5.388], [-6.295, -11.331, 5.39], [-8.814, -13.849, 5.29], [-6.295, -8.813, 5.389], [-3.776, -10.068, 6.147], [-6.296, -15.109, 6.317], [-6.298, -12.594, 6.314], [-8.815, -12.588, 6.148], [-6.298, -10.072, 6.317], [-6.3, -7.554, 6.317], [-7.64, -12.59, 7.129], [-7.636, -10.075, 7.133], [-4.956, -12.596, 7.132], [-4.958, -7.553, 7.126], [-4.956, -10.075, 7.13], [-4.956, -15.111, 7.134], [-4.582, -8.814, 7.919], [-8.004, -11.334, 7.931], [-8.008, -13.853, 7.918], [-2.966, -8.814, 7.932], [-4.585, -13.853, 7.935], [-4.584, -11.336, 7.925], [-7.529, -11.339, 9.215], [-5.05, -8.812, 9.205], [-7.534, -8.815, 9.214], [-7.523, -13.857, 9.199], [-5.037, -13.856, 9.219], [-5.038, -11.337, 9.21], [-4.101, -8.861, 12.012], [-8.295, -11.374, 12.014], [-7.469, -13.897, 12.019], [-6.664, -8.27, 13.095], [-4.994, -13.307, 13.085], [-5.826, -10.787, 13.096], [-3.375, -10.041, 14.48], [-6.733, -15.076, 14.487], [-7.573, -12.559, 14.483], [-5.09, -11.93, 15.602], [-5.929, -9.411, 15.607], [-9.287, -14.447, 15.601], [-6.794, -13.717, 16.934], [-7.632, -11.2, 16.934], [-3.436, -8.683, 16.936], [-5.981, -8.057, 18.1], [-4.304, -13.091, 18.091], [-5.142, -10.573, 18.096], [-7.682, -9.844, 19.43], [-6.003, -14.879, 19.424], [-6.844, -12.361, 19.425]]}, "structure_relaxed_in_r2scan": {"lattice_angstrom": [[-5.035, 0.0, 0.0], [-5.035, -15.106, 0.0], [2.53, -1.56, 37.393]], "species": ["Al", "Al", "Al", "Al", "Al", "Al", "Al", "Al", "Al", "F", "F", "F", "F", "F", "F", "C", "C", "C", "C", "C", "C", "C", "C", "C", "C", "C", "C", "C", "C", "C", "C", "C", "C", "C", "C", "C", "C", "C", "C", "C", "C", "C", "C", "C", "C", "C", "C", "C", "C", "C", "C", "C", "C", "C", "C", "C", "C", "C", "C", "C", "C", "C", "C", "C", "C", "C", "C", "C", "C", "C", "C", "C", "C", "C", "C", "C", "C", "C", "C", "C", "C", "C", "C", "C", "C", "C", "C", "C", "C", "C", "C", "C", "C", "C", "C", "C", "C", "C", "C", "C", "C", "C", "C", "C", "C", "C", "C", "C", "C", "C", "C", "C", "C", "C", "C", "C", "C", "C", "C", "C", "C", "C", "C", "C", "C", "C", "C", "C", "C", "C", "C", "C", "C", "C", "C", "F", "F", "F", "F", "F", "F", "Al", "Al", "Al", "Al", "Al", "Al", "Al", "Al", "Al", "Al", "Al", "Al", "Al", "Al", "Al", "Al", "Al", "Al", "Al", "Al", "Al", "Al", "Al", "Al", "Al", "Al", "Al", "Al", "Al", "Al", "F", "F", "F", "F", "F", "F", "C", "C", "C", "C", "C", "C", "C", "C", "C", "C", "C", "C", "C", "C", "C", "C", "C", "C", "C", "C", "C", "C", "C", "C", "C", "C", "C", "C", "C", "C", "C", "C", "C", "C", "C", "C", "C", "C", "C", "C", "C", "C", "C", "C", "C", "C", "C", "C", "C", "C", "C", "C", "C", "C", "C", "C", "C", "C", "C", "C", "C", "C", "C", "C", "C", "C", "C", "C", "C", "C", "C", "C", "C", "C", "C", "C", "C", "C", "C", "C", "C", "C", "C", "C", "C", "C", "C", "C", "C", "C", "C", "C", "C", "C", "C", "C", "C", "C", "C", "C", "C", "C", "C", "C", "C", "C", "C", "C", "C", "C", "C", "C", "C", "C", "C", "C", "C", "C", "C", "C", "F", "F", "F", "F", "F", "F", "Al", "Al", "Al", "Al", "Al", "Al", "Al", "Al", "Al", "Al", "Al", "Al", "Al", "Al", "Al", "Al", "Al", "Al", "Al", "Al", "Al"], "cartesian_positions_angstrom": [[-4.137, -2.563, -16.158], [-4.974, -0.044, -16.153], [-3.296, -5.08, -16.154], [-4.986, -6.847, -14.8], [-5.831, -4.33, -14.806], [-1.636, -1.814, -14.806], [-4.132, -1.202, -13.711], [-3.292, -3.72, -13.71], [-2.447, -6.235, -13.704], [-1.263, -1.26, -10.102], [-3.79, -3.777, -10.092], [-1.254, -3.777, -10.093], [-6.284, -6.288, -10.091], [-3.795, -6.288, -10.099], [-3.784, -1.262, -10.103], [-1.709, -1.258, -8.829], [-3.331, -3.779, -8.826], [-1.708, -3.777, -8.824], [-6.743, -6.291, -8.825], [-3.331, -6.292, -8.835], [-3.331, -1.259, -8.833], [-3.698, -7.55, -8.027], [-1.335, -2.516, -8.022], [-6.371, -5.035, -8.019], [-3.698, -5.038, -8.022], [-6.372, -7.554, -8.026], [-3.698, -2.518, -8.024], [-5.033, -2.518, -7.209], [-5.034, -5.033, -7.209], [-5.036, -7.552, -7.214], [-5.034, 0.0, -7.212], [-2.518, -5.036, -7.035], [-2.518, -2.517, -7.037], [-5.036, -3.776, -6.284], [-5.036, -1.258, -6.286], [-5.035, -6.294, -6.287], [-2.517, -6.298, -6.182], [-2.517, -1.258, -6.181], [-2.517, -3.776, -6.182], [-6.281, -3.774, -5.342], [-3.79, -3.775, -5.343], [-3.791, -1.26, -5.344], [-3.79, -6.293, -5.343], [-6.28, -6.294, -5.342], [-1.245, -1.258, -5.341], [-3.789, -2.517, -4.452], [-3.789, -5.034, -4.453], [-6.282, -7.552, -4.453], [-1.246, -2.516, -4.452], [-6.281, -5.034, -4.453], [-3.789, -7.553, -4.454], [-5.036, -5.036, -3.561], [-5.036, -2.518, -3.561], [-2.518, -5.036, -3.561], [-2.518, -2.518, -3.561], [-2.518, 0.0, -3.561], [0.0, 0.0, -3.561], [-5.036, -3.777, -2.67], [-5.036, -1.259, -2.67], [-2.518, -3.777, -2.67], [-2.518, -1.259, -2.67], [-5.036, -6.294, -2.67], [-2.518, -6.294, -2.67], [-3.777, -6.294, -1.78], [-3.777, -3.777, -1.78], [-6.294, -6.294, -1.78], [-6.294, -3.777, -1.78], [-1.259, -1.259, -1.78], [-3.777, -1.259, -1.78], [-3.777, -5.036, -0.89], [-3.777, -2.518, -0.89], [-6.294, -5.036, -0.89], [-1.259, -2.518, -0.89], [-1.259, 0.0, -0.89], [-3.777, 0.0, -0.89], [-2.518, -7.553, 0.0], [-2.518, -5.036, 0.0], [-5.036, -7.553, 0.0], [-5.036, -5.036, 0.0], [-5.036, -2.518, 0.0], [-2.518, -2.518, 0.0], [-2.518, -6.294, 0.89], [-2.518, -3.777, 0.89], [-5.036, -6.294, 0.89], [-5.036, -3.777, 0.89], [-5.036, -1.259, 0.89], [-2.518, -1.259, 0.89], [-3.777, -1.259, 1.78], [-6.294, -6.294, 1.78], [-1.259, -1.259, 1.78], [-3.777, -6.294, 1.78], [-3.777, -3.777, 1.78], [-1.259, -3.777, 1.78], [-6.294, -7.553, 2.67], [-6.294, -5.036, 2.67], [-3.777, -7.553, 2.67], [-3.777, -5.036, 2.67], [-3.777, -2.518, 2.67], [-1.259, -2.518, 2.67], [-2.518, -2.518, 3.561], [-5.036, -7.553, 3.561], [-5.036, -2.518, 3.561], [-2.518, -7.553, 3.561], [-2.518, -5.036, 3.561], [-5.036, -5.036, 3.561], [-5.045, -3.776, 4.45], [-5.044, -6.294, 4.45], [-2.509, -6.294, 4.452], [-5.045, -1.259, 4.452], [-2.509, -3.776, 4.451], [-2.511, -1.259, 4.449], [-1.262, -1.259, 5.39], [-6.294, -3.778, 5.39], [-3.777, -6.297, 5.296], [-3.778, -3.779, 5.293], [-6.293, -6.294, 5.391], [-3.776, -1.262, 5.296], [-1.261, -2.519, 6.316], [-3.774, -7.556, 6.148], [-3.776, -5.037, 6.147], [-6.294, -5.035, 6.318], [-3.778, -2.521, 6.147], [-3.778, -0.002, 6.148], [-4.958, -5.036, 7.13], [-4.96, -2.521, 7.129], [-2.596, -5.038, 7.132], [-2.596, -0.001, 7.13], [-2.597, -2.518, 7.13], [-2.594, -7.555, 7.133], [-2.966, -1.259, 7.935], [-4.589, -3.777, 7.936], [-4.588, -6.295, 7.932], [0.447, -1.261, 7.933], [-2.964, -6.297, 7.94], [-2.966, -3.778, 7.935], [-5.044, -3.776, 9.206], [-2.512, -1.258, 9.206], [-5.038, -1.26, 9.202], [-5.045, -6.293, 9.2], [-2.513, -6.294, 9.212], [-2.512, -3.774, 9.205], [-1.78, -1.345, 12.644], [-5.985, -3.866, 12.639], [-5.144, -6.382, 12.643], [-4.277, -0.734, 13.729], [-2.603, -5.771, 13.728], [-3.444, -3.254, 13.72], [-0.938, -2.502, 15.08], [-4.294, -7.537, 15.083], [-5.135, -5.019, 15.081], [-2.606, -4.368, 16.253], [-3.445, -1.851, 16.254], [-6.802, -6.886, 16.254], [-4.217, -6.162, 17.53], [-5.056, -3.644, 17.53], [-0.859, -1.127, 17.532], [-3.358, -0.462, 18.789], [-1.682, -5.498, 18.785], [-2.52, -2.98, 18.786], [-4.971, -2.256, 20.062], [-3.292, -7.292, 20.062], [-4.133, -4.775, 20.059], [-6.651, -10.115, -16.152], [-7.49, -7.596, -16.152], [-5.81, -12.632, -16.149], [-7.505, -14.401, -14.798], [-8.343, -11.882, -14.8], [-4.15, -9.366, -14.809], [-6.644, -8.753, -13.708], [-5.801, -11.268, -13.705], [-4.965, -13.787, -13.704], [-3.784, -8.818, -10.095], [-6.29, -11.326, -10.095], [-3.779, -11.328, -10.098], [-8.817, -13.845, -10.101], [-6.294, -13.843, -10.096], [-6.289, -8.819, -10.094], [-3.328, -8.813, -8.826], [-6.745, -11.328, -8.825], [-3.329, -11.332, -8.828], [-8.366, -13.85, -8.831], [-6.744, -13.847, -8.828], [-6.743, -8.813, -8.826], [-6.371, -15.105, -8.023], [-3.698, -10.072, -8.023], [-8.735, -12.592, -8.025], [-6.373, -12.588, -8.021], [-8.735, -15.108, -8.027], [-6.374, -10.07, -8.022], [-7.553, -10.072, -7.036], [-7.555, -12.59, -7.037], [-7.555, -15.109, -7.042], [-7.553, -7.554, -7.042], [-5.035, -12.587, -7.21], [-5.036, -10.071, -7.21], [-7.554, -11.332, -6.18], [-7.552, -8.81, -6.183], [-7.553, -13.851, -6.184], [-5.036, -13.847, -6.286], [-5.035, -8.81, -6.287], [-5.036, -11.329, -6.284], [-8.827, -11.33, -5.341], [-6.28, -11.33, -5.341], [-6.28, -8.811, -5.344], [-6.282, -13.846, -5.344], [-8.825, -13.847, -5.344], [-3.79, -8.81, -5.346], [-6.282, -10.068, -4.453], [-6.282, -12.589, -4.451], [-8.824, -15.107, -4.454], [-3.79, -10.067, -4.454], [-8.826, -12.59, -4.452], [-6.282, -15.104, -4.453], [-7.553, -12.589, -3.561], [-7.553, -10.071, -3.561], [-5.035, -12.589, -3.561], [-5.035, -10.071, -3.561], [-5.035, -7.553, -3.561], [-2.518, -7.553, -3.561], [-7.553, -11.33, -2.67], [-7.553, -8.812, -2.67], [-5.035, -11.33, -2.67], [-5.035, -8.812, -2.67], [-7.553, -13.848, -2.67], [-5.035, -13.848, -2.67], [-6.294, -13.848, -1.78], [-6.294, -11.33, -1.78], [-8.812, -13.848, -1.78], [-8.812, -11.33, -1.78], [-3.777, -8.812, -1.78], [-6.294, -8.812, -1.78], [-6.294, -12.589, -0.89], [-6.294, -10.071, -0.89], [-8.812, -12.589, -0.89], [-3.777, -10.071, -0.89], [-3.777, -7.553, -0.89], [-6.294, -7.553, -0.89], [-5.035, -15.106, 0.0], [-5.035, -12.589, 0.0], [-7.553, -15.106, 0.0], [-7.553, -12.589, 0.0], [-7.553, -10.071, 0.0], [-5.035, -10.071, 0.0], [-5.035, -13.848, 0.89], [-5.035, -11.33, 0.89], [-7.553, -13.848, 0.89], [-7.553, -11.33, 0.89], [-7.553, -8.812, 0.89], [-5.035, -8.812, 0.89], [-6.294, -8.812, 1.78], [-8.812, -13.848, 1.78], [-3.777, -8.812, 1.78], [-6.294, -13.848, 1.78], [-6.294, -11.33, 1.78], [-3.777, -11.33, 1.78], [-8.812, -15.106, 2.67], [-8.812, -12.589, 2.67], [-6.294, -15.106, 2.67], [-6.294, -12.589, 2.67], [-6.294, -10.071, 2.67], [-3.777, -10.071, 2.67], [-5.035, -10.071, 3.561], [-7.553, -15.106, 3.561], [-7.553, -10.071, 3.561], [-5.035, -15.106, 3.561], [-5.035, -12.589, 3.561], [-7.553, -12.589, 3.561], [-7.546, -11.33, 4.451], [-7.544, -13.848, 4.451], [-5.045, -13.848, 4.45], [-7.545, -8.812, 4.451], [-5.046, -11.33, 4.452], [-5.044, -8.812, 4.448], [-3.778, -8.814, 5.293], [-8.813, -11.332, 5.295], [-6.294, -13.847, 5.39], [-6.296, -11.33, 5.392], [-8.812, -13.851, 5.294], [-6.293, -8.812, 5.388], [-3.779, -10.073, 6.148], [-6.296, -15.106, 6.316], [-6.296, -12.59, 6.319], [-8.811, -12.592, 6.147], [-6.296, -10.069, 6.317], [-6.294, -7.554, 6.316], [-7.632, -12.589, 7.132], [-7.633, -10.07, 7.131], [-4.957, -12.59, 7.131], [-4.957, -7.555, 7.128], [-4.96, -10.071, 7.13], [-4.96, -15.106, 7.13], [-4.587, -8.813, 7.934], [-8.0, -11.329, 7.935], [-7.999, -13.848, 7.935], [-2.962, -8.812, 7.943], [-4.586, -13.849, 7.937], [-4.589, -11.33, 7.937], [-7.546, -11.327, 9.206], [-5.044, -8.811, 9.203], [-7.545, -8.816, 9.213], [-7.539, -13.849, 9.204], [-5.034, -13.845, 9.209], [-5.044, -11.333, 9.205], [-4.297, -8.897, 12.641], [-8.495, -11.416, 12.643], [-7.654, -13.933, 12.649], [-6.796, -8.289, 13.727], [-5.114, -13.323, 13.734], [-5.956, -10.807, 13.722], [-3.454, -10.055, 15.083], [-6.809, -15.089, 15.087], [-7.647, -12.571, 15.087], [-5.12, -11.921, 16.258], [-5.962, -9.404, 16.253], [-9.316, -14.438, 16.259], [-6.732, -13.715, 17.534], [-7.571, -11.197, 17.534], [-3.376, -8.68, 17.531], [-5.877, -8.016, 18.787], [-4.196, -13.051, 18.79], [-5.035, -10.533, 18.789], [-7.487, -9.809, 20.063], [-5.808, -14.845, 20.065], [-6.648, -12.328, 20.062]]}}], "run_times": ["structure search with the learned potential PET-MAD, 2 runs (162 to 218 atoms): 1,127 to 1,462 s each on 16 vCPUs (AMD EPYC).", "r²SCAN relaxation in our DFT code, 2 runs (162 to 218 atoms): 398 to 1,763 s each on 16 vCPUs (AMD EPYC, Intel Xeon).", "r²SCAN single point in our DFT code (218 atoms): 633 s on 16 vCPUs (AMD EPYC).", "relaxation with the learned potential PET-MAD (324 atoms): 25 s on 16 vCPUs (Intel Xeon).", "r²SCAN relaxation in our DFT code (324 atoms): 809 s on 16 vCPUs (Intel Xeon).", "r²SCAN single point in our DFT code (324 atoms): 142 s on 16 vCPUs (Intel Xeon)."]}